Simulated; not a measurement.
{"series": "Responses to fields and strains: GaN with 4 Y on cation sites, in a cell of 48 formula units, as a film", "what_changes": "the strain", "about": "These values are gathered from the members' own records, and the series may have further members that aren't given here. A pair of members is compared in the methods that have both. The methods disagree on it if two put it in opposite orders, each by more than any stated margin, and it's otherwise too close to tell if one is within that margin. Signs are counted likewise. A percentage is null where the mean size is within the margin. Agreement between methods doesn't show that they're right.", "quantities": [{"quantity": "the wurtzite phase's static permittivity along c", "methods_and_checks": ["DFT, for one domain at 0 K, from structures that the learned potential PET-MAD proposed. Each functional has its own relaxations. Against measurements, the static permittivity of stress-free cells in r²SCAN+rVV10 had errors of +0 to +1% (2 values) in GaN."], "members": [{"member": "-3%", "r²SCAN+rVV10": 10.95, "r²SCAN": 11.05, "PBEsol": 11.56, "LDA": 11.12}, {"member": "-2%", "r²SCAN+rVV10": 11.12, "r²SCAN": 11.23, "PBEsol": 11.75, "LDA": 11.29}, {"member": "-1%", "r²SCAN+rVV10": 11.34, "r²SCAN": 11.44, "PBEsol": 11.99, "LDA": 11.52}, {"member": "0%", "r²SCAN+rVV10": 11.57, "r²SCAN": 11.67, "PBEsol": 12.26, "LDA": 11.78}, {"member": "1%", "r²SCAN+rVV10": 11.82, "r²SCAN": 11.9, "PBEsol": 12.56, "LDA": 12.06}, {"member": "2%", "r²SCAN+rVV10": 12.04, "r²SCAN": 12.12, "PBEsol": 12.85, "LDA": 12.34}, {"member": "3%", "r²SCAN+rVV10": 12.24, "r²SCAN": 12.31, "PBEsol": 13.11, "LDA": 12.58}], "agreement": {"margin": 0.05, "all methods": {"on_each_member's_sign": {"agree": 7, "disagree": 0}, "on_each_pair's_order": {"agree": 21, "disagree": 0}}, "r²SCAN against r²SCAN+rVV10": {"on_each_member's_sign": {"agree": 7, "disagree": 0}, "on_each_pair's_order": {"agree": 21, "disagree": 0}, "mean_difference": 0.0914, "mean_absolute_difference_as_percent_of_the_mean_size": 0.8, "mean_absolute_difference_in_changes_between_members_as_percent_of_their_mean_size": 2.9}, "PBEsol against r²SCAN+rVV10": {"on_each_member's_sign": {"agree": 7, "disagree": 0}, "on_each_pair's_order": {"agree": 21, "disagree": 0}, "mean_difference": 0.714, "mean_absolute_difference_as_percent_of_the_mean_size": 6.2, "mean_absolute_difference_in_changes_between_members_as_percent_of_their_mean_size": 19.9}, "LDA against r²SCAN+rVV10": {"on_each_member's_sign": {"agree": 7, "disagree": 0}, "on_each_pair's_order": {"agree": 21, "disagree": 0}, "mean_difference": 0.23, "mean_absolute_difference_as_percent_of_the_mean_size": 2.0, "mean_absolute_difference_in_changes_between_members_as_percent_of_their_mean_size": 13.4}}}, {"quantity": "the wurtzite phase's e33, in C/m²", "methods_and_checks": ["DFT, for one domain at 0 K, from structures that the learned potential PET-MAD proposed. Each functional has its own relaxations. This quantity wasn't checked against measurements in GaN."], "members": [{"member": "-3%", "r²SCAN+rVV10": 0.6, "r²SCAN": 0.54, "PBEsol": 0.55, "LDA": 0.62}, {"member": "-2%", "r²SCAN+rVV10": 0.78, "r²SCAN": 0.72, "PBEsol": 0.74, "LDA": 0.81}, {"member": "-1%", "r²SCAN+rVV10": 0.96, "r²SCAN": 0.9, "PBEsol": 0.92, "LDA": 1.0}, {"member": "0%", "r²SCAN+rVV10": 1.13, "r²SCAN": 1.06, "PBEsol": 1.1, "LDA": 1.18}, {"member": "1%", "r²SCAN+rVV10": 1.28, "r²SCAN": 1.21, "PBEsol": 1.26, "LDA": 1.34}, {"member": "2%", "r²SCAN+rVV10": 1.41, "r²SCAN": 1.35, "PBEsol": 1.41, "LDA": 1.48}, {"member": "3%", "r²SCAN+rVV10": 1.53, "r²SCAN": 1.47, "PBEsol": 1.54, "LDA": 1.6}], "agreement": {"margin": 0.015, "all methods": {"on_each_member's_sign": {"agree": 7, "disagree": 0}, "on_each_pair's_order": {"agree": 21, "disagree": 0}}, "r²SCAN against r²SCAN+rVV10": {"on_each_member's_sign": {"agree": 7, "disagree": 0}, "on_each_pair's_order": {"agree": 21, "disagree": 0}, "mean_difference": -0.0629, "mean_absolute_difference_as_percent_of_the_mean_size": 5.7, "mean_absolute_difference_in_changes_between_members_as_percent_of_their_mean_size": 1.1}, "PBEsol against r²SCAN+rVV10": {"on_each_member's_sign": {"agree": 7, "disagree": 0}, "on_each_pair's_order": {"agree": 21, "disagree": 0}, "mean_difference": -0.0243, "mean_absolute_difference_as_percent_of_the_mean_size": 2.5, "mean_absolute_difference_in_changes_between_members_as_percent_of_their_mean_size": 6.4}, "LDA against r²SCAN+rVV10": {"on_each_member's_sign": {"agree": 7, "disagree": 0}, "on_each_pair's_order": {"agree": 21, "disagree": 0}, "mean_difference": 0.0486, "mean_absolute_difference_as_percent_of_the_mean_size": 4.4, "mean_absolute_difference_in_changes_between_members_as_percent_of_their_mean_size": 5.7}}}, {"quantity": "the wurtzite phase's d33 with its plane clamped, in pm/V", "methods_and_checks": ["DFT, for one domain at 0 K, from structures that the learned potential PET-MAD proposed. Each functional has its own relaxations. This quantity wasn't checked against measurements in GaN."], "members": [{"member": "-3%", "r²SCAN+rVV10": 1.52, "r²SCAN": 1.38, "PBEsol": 1.47, "LDA": 1.56}, {"member": "-2%", "r²SCAN+rVV10": 2.11, "r²SCAN": 1.97, "PBEsol": 2.1, "LDA": 2.17}, {"member": "-1%", "r²SCAN+rVV10": 2.74, "r²SCAN": 2.59, "PBEsol": 2.79, "LDA": 2.83}, {"member": "0%", "r²SCAN+rVV10": 3.39, "r²SCAN": 3.23, "PBEsol": 3.51, "LDA": 3.52}, {"member": "1%", "r²SCAN+rVV10": 4.03, "r²SCAN": 3.87, "PBEsol": 4.24, "LDA": 4.21}, {"member": "2%", "r²SCAN+rVV10": 4.66, "r²SCAN": 4.49, "PBEsol": 4.97, "LDA": 4.88}, {"member": "3%", "r²SCAN+rVV10": 5.29, "r²SCAN": 5.12, "PBEsol": 5.69, "LDA": 5.53}], "agreement": {"margin": 0.05, "all methods": {"on_each_member's_sign": {"agree": 7, "disagree": 0}, "on_each_pair's_order": {"agree": 21, "disagree": 0}}, "r²SCAN against r²SCAN+rVV10": {"on_each_member's_sign": {"agree": 7, "disagree": 0}, "on_each_pair's_order": {"agree": 21, "disagree": 0}, "mean_difference": -0.156, "mean_absolute_difference_as_percent_of_the_mean_size": 4.6, "mean_absolute_difference_in_changes_between_members_as_percent_of_their_mean_size": 0.9}, "PBEsol against r²SCAN+rVV10": {"on_each_member's_sign": {"agree": 7, "disagree": 0}, "on_each_pair's_order": {"agree": 21, "disagree": 0}, "mean_difference": 0.147, "mean_absolute_difference_as_percent_of_the_mean_size": 4.8, "mean_absolute_difference_in_changes_between_members_as_percent_of_their_mean_size": 12.1}, "LDA against r²SCAN+rVV10": {"on_each_member's_sign": {"agree": 7, "disagree": 0}, "on_each_pair's_order": {"agree": 21, "disagree": 0}, "mean_difference": 0.137, "mean_absolute_difference_as_percent_of_the_mean_size": 4.0, "mean_absolute_difference_in_changes_between_members_as_percent_of_their_mean_size": 5.7}}}, {"quantity": "the wurtzite phase's thickness coupling kt², in %", "methods_and_checks": ["DFT, for one domain at 0 K, from structures that the learned potential PET-MAD proposed. Each functional has its own relaxations. This quantity wasn't checked against measurements in GaN."], "members": [{"member": "-3%", "r²SCAN+rVV10": 0.9, "r²SCAN": 0.8, "PBEsol": 0.8, "LDA": 1.0}, {"member": "-2%", "r²SCAN+rVV10": 1.7, "r²SCAN": 1.4, "PBEsol": 1.5, "LDA": 1.7}, {"member": "-1%", "r²SCAN+rVV10": 2.6, "r²SCAN": 2.2, "PBEsol": 2.4, "LDA": 2.7}, {"member": "0%", "r²SCAN+rVV10": 3.6, "r²SCAN": 3.2, "PBEsol": 3.4, "LDA": 3.8}, {"member": "1%", "r²SCAN+rVV10": 4.7, "r²SCAN": 4.3, "PBEsol": 4.6, "LDA": 5.0}, {"member": "2%", "r²SCAN+rVV10": 5.8, "r²SCAN": 5.3, "PBEsol": 5.8, "LDA": 6.2}, {"member": "3%", "r²SCAN+rVV10": 7.0, "r²SCAN": 6.5, "PBEsol": 7.0, "LDA": 7.4}], "agreement": {"margin": 0.15, "all methods": {"on_each_member's_sign": {"agree": 7, "disagree": 0}, "on_each_pair's_order": {"agree": 21, "disagree": 0}}, "r²SCAN against r²SCAN+rVV10": {"on_each_member's_sign": {"agree": 7, "disagree": 0}, "on_each_pair's_order": {"agree": 21, "disagree": 0}, "mean_difference": -0.371, "mean_absolute_difference_as_percent_of_the_mean_size": 9.9, "mean_absolute_difference_in_changes_between_members_as_percent_of_their_mean_size": 5.6}, "PBEsol against r²SCAN+rVV10": {"on_each_member's_sign": {"agree": 7, "disagree": 0}, "on_each_pair's_order": {"agree": 21, "disagree": 0}, "mean_difference": -0.114, "mean_absolute_difference_as_percent_of_the_mean_size": 3.0, "mean_absolute_difference_in_changes_between_members_as_percent_of_their_mean_size": 3.8}, "LDA against r²SCAN+rVV10": {"on_each_member's_sign": {"agree": 7, "disagree": 0}, "on_each_pair's_order": {"agree": 21, "disagree": 0}, "mean_difference": 0.214, "mean_absolute_difference_as_percent_of_the_mean_size": 5.7, "mean_absolute_difference_in_changes_between_members_as_percent_of_their_mean_size": 7.0}}}, {"quantity": "the wurtzite phase's C33, in GPa", "methods_and_checks": ["DFT, for one domain at 0 K, from structures that the learned potential PET-MAD proposed. Each functional has its own relaxations. Against measurements, the stiffness of stress-free cells in r²SCAN+rVV10 had errors of −2 to +5% (5 values) in GaN."], "members": [{"member": "-3%", "r²SCAN+rVV10": 393.0, "r²SCAN": 388.0, "PBEsol": 372.0, "LDA": 398.0}, {"member": "-2%", "r²SCAN+rVV10": 370.0, "r²SCAN": 366.0, "PBEsol": 350.0, "LDA": 374.0}, {"member": "-1%", "r²SCAN+rVV10": 350.0, "r²SCAN": 347.0, "PBEsol": 331.0, "LDA": 353.0}, {"member": "0%", "r²SCAN+rVV10": 333.0, "r²SCAN": 329.0, "PBEsol": 313.0, "LDA": 334.0}, {"member": "1%", "r²SCAN+rVV10": 317.0, "r²SCAN": 314.0, "PBEsol": 298.0, "LDA": 318.0}, {"member": "2%", "r²SCAN+rVV10": 303.0, "r²SCAN": 300.0, "PBEsol": 284.0, "LDA": 304.0}, {"member": "3%", "r²SCAN+rVV10": 289.0, "r²SCAN": 287.0, "PBEsol": 271.0, "LDA": 290.0}], "agreement": {"margin": 1.5, "all methods": {"on_each_member's_sign": {"agree": 7, "disagree": 0}, "on_each_pair's_order": {"agree": 21, "disagree": 0}}, "r²SCAN against r²SCAN+rVV10": {"on_each_member's_sign": {"agree": 7, "disagree": 0}, "on_each_pair's_order": {"agree": 21, "disagree": 0}, "mean_difference": -3.43, "mean_absolute_difference_as_percent_of_the_mean_size": 1.0, "mean_absolute_difference_in_changes_between_members_as_percent_of_their_mean_size": 2.5}, "PBEsol against r²SCAN+rVV10": {"on_each_member's_sign": {"agree": 7, "disagree": 0}, "on_each_pair's_order": {"agree": 21, "disagree": 0}, "mean_difference": -19.4, "mean_absolute_difference_as_percent_of_the_mean_size": 5.8, "mean_absolute_difference_in_changes_between_members_as_percent_of_their_mean_size": 2.5}, "LDA against r²SCAN+rVV10": {"on_each_member's_sign": {"agree": 7, "disagree": 0}, "on_each_pair's_order": {"agree": 21, "disagree": 0}, "mean_difference": 2.29, "mean_absolute_difference_as_percent_of_the_mean_size": 0.7, "mean_absolute_difference_in_changes_between_members_as_percent_of_their_mean_size": 4.2}}}]}